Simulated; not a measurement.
{"formula": "TlI", "space_group": "Pm-3m", "property": "relaxed structure and ground state", "method": {"name": "AM05", "program": "VASP 6.6.1", "in_general": "The crystal is relaxed with density functional theory in VASP, a plane-wave PAW code, using AM05, a GGA functional, with spin. DFT starts from a learned potential's guess (PET-MAD or PET-OMat) where that lies near the starting structure, and from the starting structure too where the guess goes far. A few collinear magnetic orders are tried wherever a moment survives, and the relaxation keeps the starting symmetry unless such an order lowers it. All this is at 0 K, for perfectly ordered crystals, without zero-point energy, spin–orbit coupling, a Hubbard U or long-range dispersion forces. VASP gives the energies, forces and stresses, and our own optimiser moves the atoms and the cell, with the stress corrected for the finite cutoff.", "caveats": ["Spin–orbit coupling, which is left out, may narrow this gap. In our tests on 202 insulators with thallium, pooled over methods from PBE and r²SCAN to hybrids and G₀W₀, it took 0.15 eV off the gap in the median, and up to 1.0."]}, "structure": {"cell": {"a": 4.198}, "sites": [["Tl", "1a", 0, 0, 0], ["I", "1b", 0.5, 0.5, 0.5]], "relaxed_in": "AM05", "starting_structure": "a calculated one from the Materials Project", "before_relaxation": {"space_group": "Pm-3m", "cell": {"a": 4.238}, "sites": [["Tl", "1a", 0, 0, 0], ["I", "1b", 0.5, 0.5, 0.5]]}}, "values": {"volume_Å3_per_atom": 36.99, "density_g_per_cm3": 7.44, "formation_energy_eV_per_atom": -0.559, "band_gap_eV": 1.59, "least_direct_gap_eV": 1.95, "magnetic_order": "none"}, "notes_on_the_results": {"notes": ["Relaxed TlI: space group Pm-3m, 2 atoms in the primitive cell, 36.99 Å³ per atom, 7.44 g/cm³", "Neighbours: Tl has 8 I at 3.64 Å [TlI₈ cube]. I has 8 Tl at 3.64 Å.", "Formation energy: −0.559 eV per atom, from hcp Tl (space group P6_3/mmc) and solid I₂ (space group Cmce).", "Magnetism: no moments survive from a start with parallel spins.", "Band gap (AM05): 1.59 eV, indirect, from a point near k = (0.17, 0.17, 0.17) to R. The least direct gap is 1.95 eV, at X. Spin–orbit coupling, which is left out, may narrow this gap. In our tests on 202 insulators with thallium, pooled over methods from PBE and r²SCAN to hybrids and G₀W₀, it took 0.15 eV off the gap in the median, and up to 1.0. Here k is in the reciprocal axes of the conventional cell."]}, "run_times": {"this_calculation": ["VASP, AM05 single point (2 atoms, 54 k-points, spin-polarised, light settings): 11 s on 16 vCPUs (AMD EPYC).", "The learned potential PET-OMat, finite-difference Hessian to precondition DFT's relaxation, 2 runs (2 atoms): 8 to 9 s each on 4 vCPUs (AMD EPYC).", "VASP, AM05 relaxation, 2 runs (2 atoms): 24 s (256 k-points, 3 steps) and 26 s (54 k-points, 4 steps) on 16 vCPUs (AMD EPYC).", "VASP, AM05 single point with band energies (2 atoms, 128 k-points, bands at 95 k-points): 19 s on 16 vCPUs (AMD EPYC).", "Together these used 22 vCPU-minutes."]}}